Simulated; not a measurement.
{"formula": "UAs2", "space_group": "P4/nmm", "property": "relaxed structure and formation energy", "method": {"name": "r²SCAN", "program": "dft", "known_error": "On compounds of Pa to Cm in our tests, with or without rVV10, it missed over 50 measured formation enthalpies by 0.07 to 0.08 eV per atom and 147 volumes by 2.2% on average."}, "notes": ["A learned potential took the relaxation's first steps, and DFT finished it. No distortion of lower symmetry was looked for, except any that an order of spins or orbitals brings, so the crystal may be unstable against one.", "The values with spin–orbit coupling rest on a further run, with no atom moved and the spins started along c. All the others leave it out. With Pa to Cm we haven't tested the coupling's effect on the formation energy against measurement, and it can differ much between functionals and between programs.", "The hull is built from a list of measured and predicted phases of these elements, in the same method. Most of those were relaxed by a learned potential and then loosely by DFT, which in a few left the potential's cell as it was.", "In our tests the cohesive energies of Th to Cm missed by up to 1 eV per atom.", "The states at the Fermi level are averaged over about 0.1 eV.", "A label such as As1 counts that element's sites, in the structure's order.", "A partly filled 5f shell has several states in r²SCAN, and a calculation can end in one that is up to 0.1 eV per atom above the lowest, with another gap and another ranking of the magnetic orders. In our tests, r²SCAN's volumes for metals with moments on uranium ran from 4% too small to 7% too large.", "The moments on uranium are the spins alone, without the orbital moment, which opposes the spin and is usually as large or larger. The real moments on uranium, and their order, may be quite different, and in many such metals they vanish.", "Uranium has no stable isotope, so this crystal is radioactive.", "DFT can miss strong correlation in the 5f bands of uranium, so the real states at the Fermi level may be quite different.", "r²SCAN can give a metal moments that are too large, or that the real one lacks, and can choose the wrong order."], "caution": "Some of these results are doubtful; see the notes after them.", "values": {"formation_energy_eV_per_atom": -0.888, "energy_above_hull_meV_per_atom": 0, "cohesive_energy_eV_per_atom": 4.62, "band_gap_eV": 0.0, "states_at_fermi_level_per_eV_per_atom": 0.46, "unenhanced_sommerfeld_coefficient_mJ_per_K2_per_mol_of_atoms": 1.08, "density_g_per_cm3": 9.8, "volume_Å3_per_atom": 21.91, "magnetic_order": "antiferromagnetic", "kind_of_order_is_decided_in_this_method": true, "net_moment_μB_per_formula_unit": 0.0, "formation_energy_with_spin_orbit_eV_per_atom": -0.909, "band_gap_with_spin_orbit_eV": 0.0, "states_at_fermi_level_with_spin_orbit_per_eV_per_atom": 0.53, "dimensions_of_bonding": 3, "is_polar": false, "nearest_neighbours_Å": {"As–As": 2.82, "U–As": 2.89}, "neighbours": {"U": "9 As (4 at 2.89, 1 at 2.95 and 4 at 3.07 Å)", "As1": "4 As at 2.82 Å and 4 U at 3.07 Å", "As2": "5 U (4 at 2.89 and 1 at 2.95 Å)"}, "shortest_distances_of_other_pairs_Å": {"U–U": 3.99}, "lowest_mixture_of_other_formulas": [{"formula": "U3As4", "space_group": "I-43d", "share_of_atoms": 0.778, "formation_energy_eV_per_atom": -1.077, "structure_is_from": "the Materials Project"}, {"formula": "As", "share_of_atoms": 0.222}], "energy_above_that_mixture_meV_per_atom": -50}, "measured": ["Measured at an unlisted temperature: a = 3.954 Å and c = 8.116 Å (Journal de Physique (Paris) 26, 561, 1965; COD 1541347). The relaxed volume is 3.6% larger. In the measured cell, the relaxed fractional coordinates put every atom within 0.02 Å of its measured place.", "The measured magnetic order is antiferromagnetic, in ferromagnetic layers stacked up-up-down-down along c, by neutron diffraction (Olès, Journal de Physique, 1965).", "The measured ordered moment of its U atoms is 1.61 ± 0.11 μB, by neutron diffraction (Olès, Journal de Physique, 1965). In U the orbital moment opposes the spin and is often the larger, so the measured moment can't be compared with a calculated spin, and any nearness of the two is chance.", "The measured Néel temperature is about 274 K, by magnetic susceptibility, on a single crystal (Li et al., arXiv:2408.14334, 2024).", "The measured direction of the moments is along c, by neutron diffraction (Olès, Journal de Physique, 1965).", "The measured effective moment of the f ion is 2.94 μB (quoted by Aoki, thesis, 2000).", "The measured bulk modulus is 101 GPa, by energy-dispersive x-ray diffraction (quoted by Brubaker et al., arXiv:2002.00028, 2020).", "The measured heat capacity is 26.65 J/(K·mol of atoms), at 298 K (assessed by Wagman et al., NBS Technical Note 270-8, 1981).", "The measured standard entropy is 41.02 J/(K·mol of atoms), at 298 K (assessed by Wagman et al., NBS Technical Note 270-8, 1981).", "The measured Sommerfeld coefficient is 11.7 mJ/K² per mole of formula units, at low temperatures, from the heat capacity, on a single crystal (Aoki, thesis, 2000).", "A real order can be non-collinear, or repeat over a longer distance than any of the few arrangements that are calculated.", "An ordered moment that is measured by neutrons includes the orbital part, and in an antiferromagnet is lowered by zero-point fluctuations of the spins, while a calculated one is the spin within a sphere.", "Measured: Sommerfeld coefficient 1.9 mJ/(K²·mol of atoms) (powder, adiabatic calorimetry).", "Measured: formation enthalpy -252 kJ/mol (298 K).", "Measured: formation enthalpy -251 kJ/mol (298 K).", "Measured: volume 21.15 Å³/atom (diffraction)."], "structure": {"origin_choice": 2, "cell": {"a": 3.987, "c": 8.269}, "sites": [["U", "2c", 0.25, 0.25, 0.2823], ["As", "2a", 0.75, 0.25, 0], ["As", "2c", 0.25, 0.25, 0.6387]], "relaxed_in": "r²SCAN", "before_relaxation": {"source": "a measured one from the Crystallography Open Database", "space_group": "P4/nmm", "origin_choice": 2, "cell": {"a": 3.954, "c": 8.116}, "sites": [["U", "2c", 0.25, 0.25, 0.2827], ["As", "2a", 0.75, 0.25, 0], ["As", "2c", 0.25, 0.25, 0.641]]}}, "notes_on_the_results": {"notes": ["Through its 9 As, U shares faces with 4 U, edges with 8 U, and corners with 4 U.", "The formation energy is relative to α-U and black As (not its usual form).", "Another structure of this formula, one from the Materials Project in space group Pnma, lies 41 meV per atom above the crystal.", "The relaxed crystal is itself among the listed phases, one from the Materials Project, and the Materials Project or the COD lists a sample in its space group.", "In its magnetic order, a distortion strains the crystal by up to 1.4% and shifts atoms by up to 0.05 Å, which is averaged out in the structure that is given."]}, "run_times": {"relaxation_and_ground_state": ["r²SCAN single point, 11 runs: from 16 s (6 atoms, 64 k-points, spin-polarised) to 84 s (12 atoms, 150 k-points, spin-polarised, light settings) on 4 vCPUs, summing to 9.4 min.", "r²SCAN single point, 6 runs (12 atoms, spin-polarised): from 26 s to 4.9 min (both of those: 192 k-points, light settings) on 16 vCPUs (AMD EPYC), summing to 9.6 min.", "r²SCAN relaxation, 4 runs (spin-polarised): from 48 s (6 atoms, 294 k-points, 8 steps) to 26 min (12 atoms, 168 k-points, 12 steps) on 16 vCPUs (AMD EPYC), summing to 35 min.", "r²SCAN relaxation, with its SCF unconverged (12 atoms, 168 k-points, spin-polarised): 2.5 min on 16 vCPUs (AMD EPYC).", "r²SCAN single point with band energies (12 atoms, 324 k-points, bands at 242 k-points, spin-polarised): 97 s on 16 vCPUs (AMD EPYC).", "r²SCAN single point with density of states (12 atoms, 72 k-points, 576-point k-mesh for the density of states, spin-polarised): 35 s on 16 vCPUs (AMD EPYC).", "r²SCAN+SOC single point with density of states (12 atoms, 72 k-points, 576-point k-mesh for the density of states): 9.0 min on 16 vCPUs (AMD EPYC).", "Together these used 16 vCPU-hours."]}}